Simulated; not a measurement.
{"film": "amorphous In–Ga–Zn oxide (In:Ga:Zn = 5:1:3)", "defect": "one added H", "method": "Plane-wave PAW DFT in VASP 6.6.1, with the potentials In_d, Ga_d_GW, Zn, O and H, at 450 eV, in a periodic amorphous cell of about 72 metal atoms, made self-consistent at the one k-point (¼, ¼, ¼). Each run begins with a rough one in PBEsol, which in a charged cell gives a BRMIX warning, as it starts from neutral atoms. Every run is a single point at a structure that r²SCAN relaxed in our DFT code, in a cell that a learned potential had quenched. A defect's structure is a minimum from a search about one site. It needn't be the lowest there, nor its charge the stable one. The cell has one defect for about 100 O, and a uniform background cancels any charge. Its O are matched to the perfect film's by the least movement, which also names any vacant site, and a distance from the defect is from the nearest of that site and its H. r²SCAN and LAK are meta-GGAs, and HSE06 is a screened hybrid. A quadrupole coupling, as NMR sees it, is C_Q = eQV_zz/h, where V_zz is the largest principal value in size of the electric field gradient at the nucleus, with the atoms at rest and no spin. η is that tensor's asymmetry, from 0 to 1, and near 1 the sign of C_Q means little. Q is 2.85783 for ²H, −25.58 for ¹⁷O, 772 for ¹¹⁵In, 107 for ⁷¹Ga and 122 for ⁶⁷Zn, in mb (Pyykkö, Mol. Phys. 116, 1328, 2018), the last good to 8%. The cores are frozen, so their polarisation is left out. The atoms described are any H, any hydroxyl's O, the nearest metal to any H on metal and, where electrons are trapped, the nearby metal or pair of metals whose spheres gain most s electrons in r²SCAN. Beside an H, those must also match the metals that hold the electrons in our DFT code. If that leaves no O or no metal, the most changed one is added, which is that within 4 Å whose 1s level the defect moves most, up or down. In, Ga and Zn count as bonded to O within 2.65, 2.35 and 2.5 Å, and to H within 2.45, 2.2 and 2.25, and H to O within 1.3.", "film's_making": "The film is modelled by 6 cubic, periodic and stoichiometric cells of 168 atoms, with no surface and no hydrogen of their own. A learned potential cooled each from a melt, at 10 K/ps from 1,900 to 700 K, at no pressure. 2 more of this film's cells were dropped for beginning to crystallise. r²SCAN relaxed the cells to zero pressure, though a cube keeps a shear stress of about 1 GPa, and aged them: it put a vacancy (neutral, and +2) or a proton at each O, or a hydride beside each metal atom, relaxed, undid that and relaxed again, and kept any form that was over 0.04 eV lower with no O–O or metal–metal bond. A wider search can still find lower ones. A sputtered or ALD film isn't made so, and its structure may differ.", "known_errors": "Against PySCF's r²SCAN with all electrons in 11 small molecules, the gradients at In, Ga and Zn were on average 10 to 12% too small with the usual potentials, and 2 to 4% with semicore ones, which free the next s and p shells. With either they were about 4% too small at O, and 3% too large at H. In four cells of amorphous InGaZnO₄, semicore potentials raised In's by 10%, Ga's by 9% and Zn's by 4%. No value here is corrected for that. In five defects' cells with the usual potentials, a cutoff of 600 eV or four k-points moved an element's in r²SCAN by under 1% on average. No larger cell was tried, and no second code has repeated a film.", "lab_check": "Against seven measured couplings of Zn, Ga and O in crystalline oxides and hydroxides, r²SCAN's median miss was 20%, which misses our bar of 15%, LAK's 20% and HSE06's 18%. r²SCAN's were 20 to 26% too small at three Ga, 43% at the one Zn, and up to 17% too large at three O. With semicore potentials, which we tried afterwards, its median miss was 18%. We found none at In or H, or in a film.", "series": "Quadrupole couplings: added H atoms in amorphous In–Ga–Zn oxide (In:Ga:Zn = 5:1:3)", "cell": {"name": "cell 5, site 83", "atoms_with_no_defect": "In40 Ga8 Zn24 O96", "side_Å": 12.97, "film's_density_g/cm³": 6.31}, "charge": "−1", "hydrogen_is": "a hydroxyl", "atoms_within_4_Å_of_the_defect_or_described_below,_by_their_numbers_in_this_cell,_xyz_in_Å": "H 168: 0.00 0.00 0.00; O 127: -0.36 0.66 0.81; O 99: 0.58 -0.85 -0.83; Ga 45: 1.15 1.84 0.83; Zn 48: -1.71 -0.58 1.61; In 10: 0.73 -2.54 0.38; O 83: -1.29 -2.24 0.87; Zn 65: -1.77 2.12 0.26; In 30: -0.37 -0.73 -2.73; O 158: 0.14 2.77 -0.69; Zn 56: 2.51 -0.59 -1.36; O 105: 2.61 1.41 -0.14; O 151: -3.05 0.69 0.86; O 87: 1.48 1.22 2.70; Zn 68: 1.26 -0.61 3.03; O 113: -0.84 1.37 -3.05; O 122: -2.48 -1.32 -2.05; O 141: 2.00 0.71 -2.89; O 154: 2.98 -2.02 0.32; In 38: 0.97 2.51 -2.52; O 92: 1.33 -2.47 2.40; O 110: 0.79 3.48 1.64", "about_this_form": ["A wider search in r²SCAN has since found a lower form at this site and charge.", "In r²SCAN this form's highest filled level lies over the conduction edge or within 0.3 eV of it, so in a larger cell the band may take its electrons.", "Its H is bonded as at charge +1, and metals nearby trap the two further electrons. Except in Ga-rich films with no In, such forms nearly always lie over their site's form at +1 in HSE06, even with the Fermi level at the conduction edge.", "The film doesn't go back once this defect is undone, so its changes include a lasting rearrangement."], "nuclei": [{"nucleus": "²H of atom 168", "is": "a hydroxyl's H", "neighbours_(and_how_many_O_each_metal_has)": "nearest O at 1.102 and 1.32 Å; its O has Ga at 1.91 Å (5 O), Zn at 2.00 Å (4 O), Zn at 2.10 Å (5 O)", "C_Q_MHz": {"r²SCAN": 0.058, "LAK": 0.052, "HSE06": 0.056}, "η": {"r²SCAN": 0.19, "LAK": 0.24, "HSE06": 0.2}}, {"nucleus": "¹⁷O of atom 127", "is": "a hydroxyl's O", "neighbours_(and_how_many_O_each_metal_has)": "Ga at 1.91 Å (5 O), Zn at 2.00 Å (4 O), Zn at 2.10 Å (5 O); H at 1.102 Å", "from_the_defect_Å": 1.1, "in_the_perfect_film": "Ga at 1.93 Å (5 O), Zn at 1.99 Å (4 O), Zn at 2.02 Å (5 O), In at 2.27 Å (6 O)", "moved_from_there_Å": 1.27, "in_the_perfect_film_in_r²SCAN": {"C_Q_MHz": 2.18, "η": 0.57}, "C_Q_MHz": {"r²SCAN": 2.95, "LAK": 2.92, "HSE06": 3.01}, "η": {"r²SCAN": 0.21, "LAK": 0.37, "HSE06": 0.18}}, {"nucleus": "¹¹⁵In of atom 30", "is": "a metal with a share of the trapped electrons", "neighbours": "O at 2.13, 2.18 and 2.29 Å; nearest metal Zn at 2.63 Å", "from_the_defect_Å": 2.85, "in_the_perfect_film": "O at 2.05, 2.07, 2.09, 2.11 and 2.57 Å; nearest metal Zn at 2.93 Å", "moved_from_there_Å": 1.23, "s_electrons_gained_in_r²SCAN": 0.21, "in_the_perfect_film_in_r²SCAN": {"C_Q_MHz": 331, "η": 0.99}, "C_Q_MHz": {"r²SCAN": 182, "LAK": 186, "HSE06": 188}, "η": {"r²SCAN": 0.69, "LAK": 0.76, "HSE06": 0.83}}], "other_atoms_within_4_Å": {"columns": "the atom (and its neighbours), its distance from the defect in Å, C_Q in MHz in the perfect film in r²SCAN, the same here in r²SCAN, LAK and HSE06, and η here in r²SCAN", "rows": ["O 99 (In2Zn, was In2Zn2) 1.32 4.35 -2.95 -2.77 -3.22 0.23", "Ga 45 (5 O) 2.32 -10.7 -18.4 -18.7 -19.5 0.35", "Zn 48 (4 O) 2.42 -18.6 24.0 24.4 24.4 0.78", "In 10 (5 O, was 6 O) 2.67 -135 192 -189 -204 0.98", "O 83 (InGaZn) 2.73 4.48 5.43 5.02 5.67 0.23", "Zn 65 (5 O, was 4 O) 2.77 -33.2 27.7 28.1 27.9 0.83", "O 158 (In2GaZn) 2.86 2.28 3.33 3.14 3.51 0.77", "Zn 56 (6 O, was 5 O) 2.92 24.7 15.5 15.7 15.8 0.89", "O 105 (GaZn2, was InGaZn) 2.97 3.88 4.35 4.07 4.52 0.44", "O 151 (In2Zn2) 3.25 -1.22 -2.77 -2.59 -2.95 0.70", "O 87 (InGaZn2) 3.31 2.26 1.37 1.28 1.47 0.71", "Zn 68 (4 O, was 5 O) 3.33 21.8 -30.1 -30.4 -31.8 0.81", "O 113 (In3Zn) 3.45 -2.05 2.54 -2.29 2.69 0.96", "O 122 (In2Zn2) 3.48 3.96 -3.29 -3.01 -3.32 0.86", "O 141 (In2GaZn) 3.59 3.79 2.39 2.29 2.52 0.63", "O 154 (In4Zn) 3.61 -1.57 -1.46 -1.50 -1.47 0.52", "In 38 (5 O, was 7 O) 3.69 132 -198 -197 -208 0.43", "O 92 (In2Zn2) 3.69 2.94 2.42 2.34 2.46 0.80", "O 110 (InGaZn2) 3.93 -3.09 -1.55 -1.46 -1.66 0.47"]}, "run_times": ["r²SCAN ground state, with core levels and field gradients, in VASP, 2 runs (168 to 169 atoms): 648 to 848 s each on 16 vCPUs (AMD EPYC, Intel Xeon).", "LAK ground state, with core levels and field gradients, in VASP (169 atoms): 896 s on 16 vCPUs (AMD EPYC).", "HSE06 ground state, with core levels and field gradients, in VASP (169 atoms): 4,374 s on 16 vCPUs (AMD EPYC)."]}